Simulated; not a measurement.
{"material": "amorphous SiO₂/largely crystalline HfO₂ with an oxide layer of 75% La and 25% Hg", "family": "dipole layers between amorphous silica and largely crystalline hafnia", "design": {"dopant": "La", "codopant": "Hg", "share": 25}, "added_cations_1e14_per_cm2": {"Hg": 1.81, "La": 5.44}, "method": "Learned potentials made this structure. NEP89 quenched the two films, and PET-MAD relaxed them, and then, with every mass set to 25 u, melted the middle of the stack at 5000 K, held it at 3200 K for 4.5 ps, cooled it to 1400 K in 9 ps and then to 100 K, and relaxed it. r²SCAN at 500 eV (PAW, Γ point, dipole correction) then relaxed it for up to 12 steps, towards 0.12 eV/Å. Atoms tagged 0 stayed where the potentials put them, and those tagged 2 moved as one body. The undoped stacks' and crystalline oxides' values were calculated beforehand in the DFT code, with the same PAW files. A threshold shift is the vacuum step of a blank, which is the same stack with a layer of HfO₂, less this stack's.", "check_against_measurements": "This method missed its check: for six elements, differences between mean shifts were 0.32 V off, where 0.25 was allowed and predicting no change gives 0.44. That supports a large change's direction, and not its size. The other quantities are unchecked. No measured shift was compared for Hg.", "limits": "There is no silicon channel, gate metal or fixed charge, and the layer was put at the interface by hand. The potentials have no explicit long-range electrostatics. PET-MAD's energies favour large dipoles more than r²SCAN's do, so it probably exaggerates differences between layers. The slab's free faces can set its gap. The melt's height is fixed by an assumed volume for each oxide, which the added thickness mostly repeats.", "note": "This is one small glass. Its step scatters from glass to glass by 0.6 to 1.2 V, depending on the layer, so only the mean of many is a prediction. A state's shares are as the DFT code divides it among the atoms, and another division would give other shares.", "zero_of_the_shifts": "The blank only adds HfO₂ to HfO₂, which should shift nothing, yet its vacuum step lies 0.26 ± 0.05 V from that of the stack with no layer, for an unknown cause. So the zero of these shifts is unsure by about that much, and those from the blank were mostly more negative than the measured ones.", "threshold_shift_of_all_cells_V": {"mean": -0.756, "standard_error": 0.068, "cells": 102, "mean_from_the_stack_with_no_layer": -0.483}, "r2SCAN": {"vacuum_step_hafnia_less_silica_eV": -0.02, "slab_gap_eV": 2.243, "highest_filled_state_shares": {"O": 0.96, "Si": 0.0, "Hf": 0.04, "La": 0.0, "Hg": 0.0}, "lowest_empty_state_shares": {"O": 0.51, "Si": 0.05, "Hf": 0.02, "La": 0.01, "Hg": 0.41}, "threshold_shift_V": -1.125, "largest_force_left_eV_per_angstrom": 0.062, "dopants": {"Hg": {"effective_coordination_number": 2.5, "oxygen_bond_angstrom": 2.121, "share_of_its_oxygens_on_Si": 0.4, "share_of_its_oxygens_on_Hf": 0.8}, "La": {"effective_coordination_number": 5.82, "oxygen_bond_angstrom": 2.443, "share_of_its_oxygens_on_Si": 0.25, "share_of_its_oxygens_on_Hf": 0.75}}, "Si_O_Si_bridges": 44, "oxygens_on_one_Si": 8, "O_O_bonds": 0}, "structure_from_the_learned_potentials": {"cell_angstrom": [10.5, 10.5, 29.0], "elements": "O O O O O O O O O Si O O Si Si O Si Si Si O O O O O O O Si O O O O O Si O O O O O O O O O O Si Si Si O Si O O O Si O O O Si Si O O Si Si Si O Si O Si Si O O Si O Si Si O Hf O O Hf Hf Hf O O Hf Hf O O O O Hf O O O O Hf Hf Hf Hf Hf O O O O Hf Hf O O O Hf O Hf O O O Hf Hf O O Hf O O Hf O Hf O O O Hf Hf O O O O O O Hf O O O O O O O O O O O La La O O O La La O La Hg Hg O O La O O O O", "tags": "0110111011010100010100100010011100100001110011011111110100010000010011112111221212211112112211111122211222221222112122222212122111112212221211111111111111111111111", "positions_angstrom": [[2.528, 2.356, 7.636], [2.707, 7.872, 10.826], [9.915, 10.248, 10.771], [9.384, 2.866, 5.363], [1.256, 1.674, 12.522], [0.325, 4.001, 11.738], [7.526, 6.562, 16.846], [5.701, 1.542, 8.022], [3.697, 1.37, 9.637], [1.625, 7.354, 9.806], [9.777, 0.232, 5.633], [1.307, 5.81, 10.223], [1.121, 2.605, 8.41], [8.969, 0.382, 11.948], [4.651, 5.591, 5.094], [5.046, 5.304, 8.248], [5.757, 1.38, 6.409], [0.001, 9.624, 9.414], [10.267, 6.33, 7.449], [5.572, 8.875, 12.883], [6.161, 8.542, 7.751], [0.676, 4.146, 8.254], [8.071, 8.078, 12.568], [8.3, 8.687, 6.082], [2.06, 7.514, 8.234], [2.782, 2.344, 6.018], [2.94, 10.341, 11.544], [6.246, 7.569, 5.308], [6.214, 5.723, 7.216], [0.16, 8.062, 9.805], [1.584, 10.172, 9.212], [10.427, 5.339, 10.953], [2.756, 3.814, 5.33], [6.211, 10.37, 5.934], [6.28, 1.593, 13.489], [10.495, 1.789, 7.569], [9.468, 9.701, 8.088], [2.093, 6.323, 5.924], [4.251, 1.66, 5.796], [4.221, 9.365, 9.293], [1.003, 2.217, 9.971], [6.403, 8.304, 10.411], [6.706, 8.83, 6.254], [8.045, 3.649, 5.95], [3.075, 10.362, 9.902], [2.659, 0.105, 14.112], [3.29, 5.213, 5.912], [7.459, 10.382, 11.607], [9.284, 1.963, 11.636], [4.872, 6.642, 9.17], [2.693, 0.952, 12.747], [5.085, 3.937, 9.238], [5.82, 2.144, 10.843], [9.867, 6.325, 12.046], [1.117, 7.121, 6.963], [5.434, 2.431, 12.445], [1.428, 1.684, 5.369], [7.371, 4.934, 5.122], [9.78, 4.975, 8.215], [0.323, 2.434, 11.445], [6.162, 5.963, 5.611], [6.855, 2.518, 5.973], [9.676, 9.382, 6.517], [8.59, 4.231, 7.39], [10.389, 1.69, 5.937], [5.399, 8.252, 9.154], [3.717, 4.89, 7.442], [0.492, 8.458, 6.272], [6.817, 8.904, 11.876], [9.317, 5.153, 9.757], [5.084, 2.183, 9.402], [9.465, 7.4, 13.161], [3.514, 9.128, 23.906], [1.861, 4.124, 19.594], [0.026, 4.729, 20.274], [8.842, 4.458, 17.985], [1.765, 2.728, 23.476], [1.766, 7.977, 23.474], [9.382, 2.454, 17.049], [7.017, 6.688, 23.843], [0.215, 7.115, 16.792], [3.514, 5.313, 22.376], [5.265, 7.976, 23.474], [7.137, 4.964, 20.291], [5.936, 2.867, 19.05], [3.125, 2.535, 19.522], [5.642, 6.835, 19.087], [0.019, 0.063, 22.375], [0.773, 2.604, 18.48], [4.348, 3.181, 15.39], [0.013, 3.878, 23.9], [5.264, 9.443, 22.086], [1.776, 0.955, 19.343], [5.195, 0.969, 19.517], [5.33, 4.852, 19.394], [8.769, 0.029, 19.222], [5.679, 2.945, 16.91], [8.973, 0.316, 17.193], [0.016, 6.689, 23.842], [3.517, 1.438, 23.848], [1.766, 4.192, 22.084], [6.729, 8.056, 17.908], [4.145, 4.85, 14.193], [8.768, 9.447, 22.082], [1.768, 1.466, 21.894], [8.769, 6.718, 21.888], [8.765, 2.726, 23.469], [0.016, 9.13, 23.9], [8.748, 3.887, 19.848], [7.012, 3.876, 23.895], [5.262, 1.464, 21.888], [7.016, 1.437, 23.839], [9.32, 5.783, 16.451], [2.125, 6.659, 16.616], [5.265, 6.715, 21.891], [4.742, 6.654, 14.658], [5.264, 2.727, 23.469], [8.765, 4.195, 22.081], [8.771, 1.467, 21.886], [0.015, 5.312, 22.374], [1.768, 6.714, 21.891], [7.016, 0.06, 22.373], [6.284, 9.09, 16.151], [3.515, 3.879, 23.902], [8.293, 8.66, 18.824], [7.014, 5.312, 22.374], [3.515, 0.061, 22.38], [6.974, 0.3, 20.203], [0.086, 0.086, 20.119], [3.505, 5.294, 20.221], [8.874, 6.602, 14.498], [3.461, 0.008, 20.229], [1.768, 9.441, 22.082], [8.767, 7.979, 23.471], [2.444, 5.182, 15.234], [3.515, 6.687, 23.846], [0.016, 1.437, 23.846], [5.263, 4.193, 22.08], [4.854, 1.218, 17.449], [7.016, 9.128, 23.899], [5.264, 9.46, 18.689], [1.987, 4.976, 17.866], [8.703, 2.099, 19.024], [3.172, 7.747, 17.89], [5.437, 4.036, 12.746], [0.481, 9.865, 15.382], [3.896, 7.994, 20.006], [10.22, 4.076, 15.942], [2.404, 8.258, 15.374], [5.094, 4.743, 17.462], [3.946, 9.655, 16.6], [3.202, 8.136, 13.069], [3.071, 5.659, 12.669], [7.353, 0.345, 14.96], [3.896, 5.029, 10.94], [6.75, 6.923, 14.596], [0.207, 8.305, 13.566], [3.817, 2.099, 12.599], [1.955, 3.082, 16.251], [9.216, 0.112, 13.53], [7.502, 2.478, 16.192], [0.269, 1.594, 15.796], [2.019, 0.164, 17.581]]}, "structure_after_r2SCAN": {"cell_angstrom": [10.5, 10.5, 29.0], "elements": "O O O O O O O O O Si O O Si Si O Si Si Si O O O O O O O Si O O O O O Si O O O O O O O O O O Si Si Si O Si O O O Si O O O Si Si O O Si Si Si O Si O Si Si O O Si O Si Si O Hf O O Hf Hf Hf O O Hf Hf O O O O Hf O O O O Hf Hf Hf Hf Hf O O O O Hf Hf O O O Hf O Hf O O O Hf Hf O O Hf O O Hf O Hf O O O Hf Hf O O O O O O Hf O O O O O O O O O O O La La O O O La La O La Hg Hg O O La O O O O", "tags": "0110111011010100010100100010011100100001110011011111110100010000010011112111221212211112112211111122211222221222112122222212122111112212221211111111111111111111111", "positions_angstrom": [[2.528, 2.356, 7.636], [2.68, 8.012, 10.757], [9.93, 10.3, 10.741], [9.384, 2.866, 5.363], [1.228, 1.697, 12.504], [0.344, 4.036, 11.732], [7.566, 6.7, 16.757], [5.701, 1.542, 8.022], [3.691, 1.363, 9.615], [1.608, 7.387, 9.798], [9.777, 0.232, 5.633], [1.308, 5.853, 10.229], [1.121, 2.605, 8.41], [8.926, 0.454, 11.859], [4.651, 5.591, 5.094], [5.046, 5.304, 8.248], [5.757, 1.38, 6.409], [0.001, 9.644, 9.406], [10.267, 6.33, 7.449], [5.58, 8.966, 12.783], [6.161, 8.542, 7.751], [0.676, 4.146, 8.254], [8.108, 8.191, 12.401], [8.3, 8.687, 6.082], [2.06, 7.514, 8.234], [2.782, 2.344, 6.018], [2.942, 10.406, 11.528], [6.246, 7.569, 5.308], [6.214, 5.723, 7.216], [0.138, 8.082, 9.785], [1.578, 10.192, 9.178], [10.43, 5.37, 10.952], [2.756, 3.814, 5.33], [6.211, 10.37, 5.934], [6.167, 1.562, 13.457], [10.495, 1.789, 7.569], [9.468, 9.701, 8.088], [2.093, 6.323, 5.924], [4.251, 1.66, 5.796], [4.222, 9.388, 9.243], [1.026, 2.237, 9.968], [6.405, 8.311, 10.357], [6.706, 8.83, 6.254], [8.045, 3.649, 5.95], [3.064, 10.347, 9.887], [2.746, 0.266, 14.091], [3.29, 5.213, 5.912], [7.434, 10.469, 11.437], [9.26, 2.028, 11.543], [4.857, 6.655, 9.135], [2.706, 1.051, 12.696], [5.064, 3.927, 9.224], [5.83, 2.169, 10.826], [9.852, 6.36, 12.022], [1.117, 7.121, 6.963], [5.419, 2.486, 12.423], [1.428, 1.684, 5.369], [7.371, 4.934, 5.122], [9.78, 4.975, 8.215], [0.312, 2.472, 11.425], [6.162, 5.963, 5.611], [6.855, 2.518, 5.973], [9.676, 9.382, 6.517], [8.59, 4.231, 7.39], [10.389, 1.69, 5.937], [5.379, 8.254, 9.135], [3.717, 4.89, 7.442], [0.492, 8.458, 6.272], [6.821, 8.994, 11.782], [9.325, 5.158, 9.753], [5.082, 2.156, 9.404], [9.473, 7.536, 13.044], [3.52, 9.327, 23.669], [1.867, 4.27, 19.386], [0.036, 4.881, 20.048], [8.888, 4.609, 17.809], [1.771, 2.926, 23.239], [1.772, 8.175, 23.237], [9.404, 2.647, 16.866], [7.023, 6.886, 23.606], [0.236, 7.295, 16.643], [3.52, 5.511, 22.138], [5.272, 8.174, 23.238], [7.137, 5.119, 20.053], [5.912, 3.024, 18.824], [3.138, 2.687, 19.222], [5.624, 6.989, 18.908], [0.025, 0.261, 22.138], [0.76, 2.75, 18.261], [4.319, 3.299, 15.244], [0.019, 4.077, 23.662], [5.27, 9.641, 21.849], [1.785, 1.112, 19.09], [5.206, 1.113, 19.276], [5.329, 5.018, 19.163], [8.782, 0.201, 19.044], [5.707, 3.096, 16.722], [8.981, 0.473, 17.004], [0.022, 6.887, 23.605], [3.523, 1.637, 23.611], [1.772, 4.39, 21.847], [6.756, 8.198, 17.787], [4.213, 4.998, 14.123], [8.774, 9.645, 21.845], [1.774, 1.664, 21.657], [8.775, 6.916, 21.651], [8.771, 2.924, 23.232], [0.022, 9.328, 23.663], [8.752, 4.032, 19.664], [7.019, 4.075, 23.658], [5.268, 1.662, 21.651], [7.023, 1.635, 23.602], [9.351, 5.954, 16.32], [2.128, 6.793, 16.443], [5.271, 6.913, 21.654], [4.744, 6.823, 14.6], [5.27, 2.925, 23.232], [8.771, 4.394, 21.844], [8.777, 1.665, 21.649], [0.021, 5.51, 22.137], [1.774, 6.912, 21.654], [7.022, 0.259, 22.136], [6.33, 9.157, 15.999], [3.522, 4.078, 23.665], [8.32, 8.828, 18.684], [7.02, 5.51, 22.137], [3.522, 0.26, 22.143], [6.979, 0.483, 19.982], [0.112, 0.254, 19.894], [3.498, 5.455, 19.984], [8.861, 6.807, 14.407], [3.456, 0.187, 19.992], [1.774, 9.639, 21.845], [8.773, 8.177, 23.234], [2.465, 5.341, 15.028], [3.521, 6.886, 23.609], [0.022, 1.636, 23.609], [5.269, 4.392, 21.843], [4.988, 1.301, 17.19], [7.022, 9.326, 23.662], [5.277, 9.596, 18.509], [1.99, 5.116, 17.659], [8.697, 2.258, 18.819], [3.166, 7.892, 17.695], [5.511, 4.083, 12.72], [0.496, 10.008, 15.251], [3.865, 8.158, 19.818], [10.236, 4.261, 15.747], [2.4, 8.377, 15.188], [5.144, 4.925, 17.219], [3.982, 9.767, 16.395], [3.242, 8.222, 12.986], [3.194, 5.738, 12.519], [7.382, 0.459, 14.969], [3.925, 4.856, 10.891], [6.756, 7.027, 14.515], [0.233, 8.433, 13.401], [3.771, 2.245, 12.47], [1.95, 3.216, 16.032], [9.149, 0.178, 13.434], [7.528, 2.691, 16.009], [0.247, 1.759, 15.585], [2.043, 0.324, 17.333]]}, "run_times": ["melt and quench of 2 cells with the learned potential PET-MAD, 64 runs (163 atoms): 2,840 to 6,545 s each on 4 vCPUs (AMD EPYC, Intel Xeon).", "r²SCAN relaxation, 112 runs (163 atoms): 130 to 1,193 s each on 16 vCPUs (AMD EPYC, Intel Xeon).", "HSE06 single point, 4 runs (163 atoms): 837 to 1,008 s each on 16 vCPUs (Intel Xeon)."]}